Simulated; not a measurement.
{"formula": "KNpH2Cl8", "space_group": "P-1", "property": "magnetic ordering temperature, exchange couplings and magnons", "method": {"name": "r²SCAN+rVV10 fit to collinear orders' energies, with a classical Monte Carlo", "program": "The DFT code and UppASD 6.0.2", "known_error": "Our tests had too few crystals with such spins to give its error."}, "notes": ["The couplings are from the energies of collinear orders, with the relaxed crystal held. 14 runs were made, in cells of up to 24 atoms. The k-meshes have 18 to 27 points.", "The Curie–Weiss temperature is much rougher than an ordering temperature, and can have the wrong sign where couplings compete.", "With the same couplings, quantum spins S would have mean-field and Curie–Weiss temperatures (S + 1)/S times as large as these classical ones.", "The remaining notes are on the crystal's structure and ground state.", "A partly filled 5f shell has several states in r²SCAN, and a calculation can end in one that is up to 0.1 eV per atom above the lowest, with another gap and another ranking of the magnetic orders.", "The ground state's moments on neptunium are the spins alone, without the orbital moments that spin–orbit coupling brings. The real moments on neptunium, and their order, may be quite different, or they may vanish.", "r²SCAN puts the filled 5f levels of neptunium too high and the empty ones too low, so the real gap may be much wider than r²SCAN's, as it was by 1.5 to 2 eV in our tests of three dioxides.", "With spin–orbit coupling a gap in r²SCAN+rVV10 is usually too narrow, so it needn't be nearer the real one than the gap without.", "r²SCAN+rVV10 can choose the wrong magnetic order, or give one to a crystal that really has none."], "caution": "Some of these results are doubtful; see the notes after them.", "structure": {"cell": {"a": 6.54, "b": 6.663, "c": 7.191, "alpha": 78.58, "beta": 89.44, "gamma": 85.68}, "sites": [["K", "1a", 0, 0, 0], ["Np", "1g", 0, 0.5, 0.5], ["H", "2i", 0.3688, 0.1798, 0.289], ["Cl", "2i", 0.2186, 0.1593, 0.5843], ["Cl", "2i", 0.2863, 0.6611, 0.3051], ["Cl", "2i", 0.1286, 0.6086, 0.7878], ["Cl", "2i", 0.4083, 0.1937, 0.11]], "relaxed_in": "r²SCAN+rVV10", "starting_structure": "a calculated one from the Alexandria database"}, "values": {"neel_temperature_K": null}, "ground_state": {"method": "r²SCAN+rVV10", "program": "dft", "energy_above_hull_meV_per_atom": 11, "magnetic_order": "antiferromagnetic"}, "notes_on_the_results": {"notes": ["The fit is too poor for any of the figures below to be given as a value. Such a misfit comes from couplings of more than two spins, from orbitals that are filled differently in different orders, or from longer couplings than could be fitted.", "They are fitted to E = −Σ J e·e over pairs of unit vectors, so a positive J favours parallel spins. There are 5 couplings, out to 9.0 Å, which take in those of longer bonds. Of the couplings, 2 are too small to tell from none, and taken as none. The fit misses the energies by 0.02 meV per spin, where those energies span 0.30 meV per spin. The spins are Np 2.0 μB, by the orders' net moments. Spin–orbit coupling is left out, and the functional describes the f moments of Np badly, so what follows may be far from the truth.", "The chief couplings in meV, each with the first atom's number of such neighbours and how their spins lie: Np–Np +0.02 (2 at 6.54 Å, parallel), −0.03 (2 at 6.66 Å, opposed), +0.10 (2 at 7.19 Å, parallel).", "All of one atom's couplings add up to: Np +0.30 meV. In such a sum each counts as positive where it favours this order. In the model, parallel spins lie 0.06 meV per spin above this order, with the structure held.", "In the model this order is stable against every small turn, so no spiral, canting or other order lies lower.", "In a classical Monte Carlo (UppASD) it orders at 0.75 K, against 1.2 K in mean field. The Curie–Weiss temperature is +0.68 K for these classical spins.", "Magnons, by UppASD's linear spin-wave theory without anisotropy: their band is 0.55 meV wide, and long waves travel at 0.12 km/s in the fastest direction and 0.05 in the slowest.", "The remaining notes are on the crystal's structure and ground state.", "The crystal's relaxation moved far from the starting structure."]}, "run_times": {"this_property": ["r²SCAN+rVV10 single point, 14 runs (24 atoms, spin-polarised): from 36 s (18 k-points) to 2.2 min (24 k-points) on 16 vCPUs, summing to 18 min.", "UppASD, classical Heisenberg Monte Carlo temperature scan with the model's ground state and spin waves (2 spins and 6 couplings per cell, supercells of some thousands of spins): 19 s on 16 vCPUs (Intel Xeon).", "Together these used 4.8 vCPU-hours."]}}